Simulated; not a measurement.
{"property": "formation energy and charge levels of a defect in a 2D semiconductor or insulator", "host": "monolayer WSSe (Janus 2H)", "formula": "WSSe", "defect": "Re on a site of W beside a vacancy on a site of S", "symbol": "Re_W–v_S", "series": ["Atoms on a site of W, beside a vacancy on a site of S, in monolayer WSSe, with what is put in changing", "Monolayers with Re on the site of a cation beside a vacancy on the site of an anion, with the host changing"], "method": "Plane-wave PAW DFT in our DFT code, on a free-standing monolayer that repeats only in its plane, with no symmetry and no vibrations. r²SCAN+rVV10 made 71 rough relaxations in a cell of 48 sites at one k-point, from different sites, remade bonds, random moves and net spins, and from the lowest neutral shapes among 120 relaxations in a learned potential. The search had no starts from the learned potential PET-MAD. In 3,051 other cases its starts gave a neutral form over 0.1 eV (4% of a typical gap) below the other first starts' in 1.0%, and such a form of another defect in 2.4%. That test covered only neutral states. r²SCAN+rVV10 relaxed the lowest few at each charge in the main cell of 108 sites at Γ, and HSE06, which has no dispersion here, relaxed the lowest few of those, and each charge's shape at the next. r²SCAN+rVV10 also tried HSE06's lowest. rev-vdW-DF2 relaxed only r²SCAN+rVV10's lowest, or failing that HSE06's. Each of these three functionals has its own lattice, which is held. Forces were brought under 0.025 eV/Å. The charges from −2 to +2 were tried. The screened hybrid is a single point on HSE06's structure. It is r²SCAN with a share of exact exchange that follows the sheet's calculated screening, from 7% at short range to 100% at long range. Spin–orbit coupling is only in the values that name it, which are single points with any moment along the normal. Each listed charge's lowest state in the main cell was tested by our DFT code's search for lower electronic states. A charged cell is corrected to a lone defect by our own form of the dielectric-slab correction (after Komsa and others, Phys. Rev. X 4, 031044), with r²SCAN+rVV10's static polarisabilities and the far atoms' potentials.", "lab_check_and_known_error": "This kind missed its lab check for levels, sites and ionisation energies, and passed it for the type of doping. The levels were measured by tunnelling in Mo and W dichalcogenides on substrates, while these sheets are free, and are themselves uncertain by 0.1 to 0.35 eV. With spin–orbit shifts added, HSE06's one-electron levels missed 21 measured depths by 0.30 eV on average (14% of the gap, against a mark of 10%), mostly by being shallower, and ordered 87% of clearly different pairs rightly. Its charge transition levels missed 12 by 0.29 eV (15%), the screened hybrid's by 0.27 (14%), and both ordered only 55% rightly. HSE06 had the measured type of doping in 24 of 26 cases, and the site, shape or spin in 10 of 14, some of them measured on thicker crystals, and two hosts' ionisation energies missed by 3% on average. Before doubtful measurements were set aside those were 25 of 29, 10 of 15 and, for three hosts, 6%. No formation energy was checked against a measurement. In r²SCAN+rVV10, and mostly in Mo and W dichalcogenides, a cell about twice as large moved formation energies and levels by 0.02 eV on average (under 1% of the mean energy or gap), though a shallow carrier's can move by 0.2. In that functional VASP repeated 49 formation energies to 0.02 eV on average (0.7% of their mean size), and 99 levels to under 0.01 eV (0.3% of the gap). In 59 cases from across this kind, a search with three times the starts found an HSE06 state that was over 0.1 eV lower (4% of a typical gap) at 10 of 195 charges, by up to 0.85 eV, though at none in a Mo or W dichalcogenide.", "definitions": "A defect counts as named while its guests stay near their sites and no other atom leaves its own by most of a bond. Other defects of the same atoms, such as swaps, weren't searched in full. Charge transition levels are thermodynamic, between the lowest shapes and spins found at each charge, and include the weakly screened energy of charging a sheet in vacuum. Of the band gaps, only the screened hybrid's and G₀W₀'s have that energy too, so a level just beyond another method's edge (a negative depth) can be inside a free sheet's gap. The screened hybrid's depths can be a few tenths of an eV too large, as its gap is mostly wider than G₀W₀'s and lacks spin–orbit coupling. A substrate or a dielectric would narrow the gap, and make donors and acceptors shallower. A carrier spreads over the cell if its mean weight on the outer half of the atoms is over 60% of that on all. A charge that is only such a carrier isn't counted, and a method that doesn't hold a charge has no value for its levels. A defect that is positive at mid-gap acts as a donor, and one that is negative as an acceptor, while a neutral one may still be a deep trap. There two charges are given where a level lies within 0.1 eV, and a neutral defect's spread carrier counts as given up. The screening length is 2π times the in-plane polarisability. One-electron levels are Kohn–Sham eigenvalues above that method's valence band, aligned by the far atoms with no charge correction. They're among the ten bands on either side of the last filled one, less those that spread over the cell. Without spin or spin–orbit coupling each holds two electrons. HSE06's solid reservoirs have r²SCAN+rVV10's cells, which are scaled to its own minimum unless they hold layers, chains or molecules. In a limit that is rich in one of the host's elements, the monolayer sets the other's, and no further compound is considered. A method in which the monolayer is unstable against its elements has no such limits. Heights count from the bent sheet, and nearest atoms are in Å from the defect's middle, with z along the normal. Moments are Hirshfeld's. A small v is a vacancy.", "notes": ["HSE06 suits metals poorly, so its formation energies that rest on metallic Re are less sure, though the levels don't rest on that. In HSE06, r²SCAN+rVV10 and rev-vdW-DF2 that metal has a cohesion of about 6.8, 8.0 and 8.1 eV an atom.", "At the charge +2, r²SCAN+rVV10 didn't hold a further hole at the defect.", "In r²SCAN+rVV10 the level to the charge -2 lies well inside the conduction band, and isn't listed."], "host_values": {"vacuum": "Energies count from the mean of the two faces' vacuum levels. In HSE06 that of the S face, at positive z, lies 0.74 eV above the Se face's.", "lattice_constants_Å": {"HSE06": [3.222], "r²SCAN+rVV10": [3.234], "rev-vdW-DF2": [3.238]}, "bonds_in_HSE06_Å": {"W–S": [2.41], "W–Se": [2.52]}, "band_gap_eV": {"HSE06": 2.24, "screened hybrid": 2.76, "r²SCAN+rVV10": 1.85, "rev-vdW-DF2": 1.74, "r²SCAN+rVV10 with spin–orbit coupling": 1.58, "G₀W₀ from r²SCAN, on HSE06's structure": 2.54}, "valence_band_from_the_vacuum_eV": {"HSE06": -5.82, "screened hybrid": -6.12, "r²SCAN+rVV10": -5.67, "rev-vdW-DF2": -5.64, "r²SCAN+rVV10 with spin–orbit coupling": -5.43}, "static_screening_length_in_r²SCAN+rVV10_Å": 41.2, "formation_energy_eV_per_formula_unit": {"HSE06": -2.31, "r²SCAN+rVV10": -2.05, "rev-vdW-DF2": -1.95}}, "formation_energy_when_neutral_eV": {"from hcp Re, bcc W and α-S": {"HSE06": 4.13, "r²SCAN+rVV10": 4.25, "rev-vdW-DF2": 4.14}}, "energy_to_part_it_into_its_two_neutral_defects_eV": {"HSE06": 0.83, "r²SCAN+rVV10": 0.8, "rev-vdW-DF2": 0.74}, "charge_with_the_Fermi_level_at_mid_gap": {"HSE06": "0", "screened hybrid": "0", "r²SCAN+rVV10": "0", "rev-vdW-DF2": "0"}, "charges_stable_within_the_gap": {"HSE06": [1, 0, -1], "screened hybrid": [1, 0, -1]}, "charge_transition_levels": [{"transition": "(+1/0)", "from_the_vacuum_eV": {"HSE06": -5.21, "screened hybrid": -5.22, "r²SCAN+rVV10": -5.2, "rev-vdW-DF2": -5.18, "r²SCAN+rVV10 with spin–orbit coupling": -5.19}, "above_the_valence_band_eV": {"HSE06": 0.61, "screened hybrid": 0.9, "r²SCAN+rVV10": 0.46, "rev-vdW-DF2": 0.46, "r²SCAN+rVV10 with spin–orbit coupling": 0.24}, "below_the_conduction_band_eV": {"HSE06": 1.63, "screened hybrid": 1.87, "r²SCAN+rVV10": 1.39, "rev-vdW-DF2": 1.29, "r²SCAN+rVV10 with spin–orbit coupling": 1.34}}, {"transition": "(0/-1)", "from_the_vacuum_eV": {"HSE06": -4.02, "screened hybrid": -4.02, "r²SCAN+rVV10": -4.04, "rev-vdW-DF2": -4.15, "r²SCAN+rVV10 with spin–orbit coupling": -4.04}, "above_the_valence_band_eV": {"HSE06": 1.8, "screened hybrid": 2.09, "r²SCAN+rVV10": 1.63, "rev-vdW-DF2": 1.49, "r²SCAN+rVV10 with spin–orbit coupling": 1.39}, "below_the_conduction_band_eV": {"HSE06": 0.44, "screened hybrid": 0.67, "r²SCAN+rVV10": 0.22, "rev-vdW-DF2": 0.25, "r²SCAN+rVV10 with spin–orbit coupling": 0.19}}], "agreement_of_the_methods": "HSE06, r²SCAN+rVV10 and rev-vdW-DF2 agree on the sign of the formation energy from the elements, and span 0.12 eV, or 3% of the largest. HSE06, screened hybrid, r²SCAN+rVV10 and rev-vdW-DF2 agree on its charge at mid-gap. From the vacuum, the 4 functionals' (+1/0) levels span 0.04 eV, or 2% of HSE06's gap. From the vacuum, the 4 functionals' (0/-1) levels span 0.13 eV, or 6% of HSE06's gap.", "states": [{"charge": 1, "method": "HSE06", "net_spin_μB": 0, "structure": "One Re lies 0.07 Å along the normal and 0.07 Å sideways from a site of W, with 2 S at 2.38 Å, 3 Se at 2.46 and 2.48 (×2) Å and 6 W at 3.09 (×2), 3.18 (×2) and 3.25 (×2) Å. A site of S is empty, and around it W–W is 3.10 Å, against 3.22 Å in the perfect sheet. The two sites are 2.41 Å apart.", "Bader_charges_e": ["Re +0.58"], "one_electron_levels_in_the_gap_eV": {"HSE06": ["1.29: empty, 42% on W, 28% on Re, 16% on Se, 14% on S", "1.63: empty, 58% on W, 18% on Se, 15% on S, 8% on Re"], "r²SCAN+rVV10 with spin–orbit coupling": ["0.67 (×2): empty", "1.02 (×2): empty"]}, "charge_correction_eV": 0.75, "nearest_atoms": ["Re 0.00 -0.89 -0.04", "S 1.54 -1.80 1.54", "S -1.54 -1.80 1.54", "W -1.55 1.78 -0.01", "W 1.55 1.78 -0.01", "Se 0.00 0.88 -1.73", "Se 1.58 -1.89 -1.66", "Se -1.58 -1.89 -1.66", "S -1.57 3.60 1.55", "S 1.57 3.60 1.55", "S 3.13 0.89 1.55", "S -3.13 0.89 1.55", "W 3.18 -0.96 0.03", "W -3.18 -0.96 0.03", "W 1.60 -3.73 0.06", "W -1.60 -3.73 0.06"]}, {"charge": 0, "method": "HSE06", "net_spin_μB": 1, "structure": "One Re lies 0.11 Å along the normal from a site of W, with 2 S at 2.38 Å, 3 Se at 2.47 Å and 6 W at 3.16 (×2) and 3.20 (×4) Å. A site of S is empty, and around it W–W is 3.02 Å, against 3.22 Å in the perfect sheet. The two sites are 2.41 Å apart.", "largest_moments_μB": ["Re 0.52", "W 0.18", "W 0.17"], "Bader_charges_e": ["Re +0.63"], "one_electron_levels_in_the_gap_eV": {"HSE06": ["0.67: up, filled, 48% on W, 21% on Re, 16% on S, 15% on Se", "1.87: up, empty, 57% on W, 17% on Se, 15% on S, 10% on Re", "0.06: down, filled, 56% on W, 26% on S, 10% on Se, 9% on Re", "1.78: down, empty, 41% on W, 29% on Re, 16% on Se, 15% on S", "2.08: down, empty, 56% on W, 19% on Se, 15% on S, 10% on Re"], "r²SCAN+rVV10 with spin–orbit coupling": ["0.52: filled", "1.11: empty", "1.27: empty", "1.45: empty"]}, "nearest_atoms": ["Re 0.00 -0.93 -0.09", "S -1.54 -1.78 1.51", "S 1.54 -1.78 1.52", "W 1.51 1.84 -0.02", "W -1.51 1.84 -0.02", "Se 0.00 0.89 -1.75", "Se 1.62 -1.87 -1.69", "Se -1.62 -1.87 -1.70", "S 3.11 0.93 1.54", "S -3.11 0.93 1.54", "S -1.55 3.65 1.56", "S 1.55 3.65 1.56", "W 3.19 -0.92 0.03", "W -3.19 -0.92 0.03", "W 1.60 -3.70 0.04", "W -1.60 -3.70 0.04"]}, {"charge": -1, "method": "HSE06", "net_spin_μB": 0, "structure": "One Re lies 0.15 Å along the normal and 0.06 Å sideways from a site of W, with 2 S at 2.37 Å, 3 Se at 2.45 Å and 6 W at 3.16 (×2), 3.18 (×2) and 3.23 (×2) Å. A site of S is empty, and around it W–W is 2.90 Å, against 3.22 Å in the perfect sheet. The two sites are 2.41 Å apart.", "Bader_charges_e": ["Re +0.61"], "one_electron_levels_in_the_gap_eV": {"HSE06": ["0.08: filled, 59% on W, 21% on S, 12% on Se, 8% on Re", "1.10: filled, 42% on W, 28% on Re, 15% on S, 15% on Se"], "r²SCAN+rVV10 with spin–orbit coupling": ["0.92 (×2): filled"]}, "charge_correction_eV": 0.77, "nearest_atoms": ["Re 0.00 -0.96 -0.15", "S 1.52 -1.76 1.49", "S -1.52 -1.76 1.49", "W -1.45 1.92 -0.02", "W 1.45 1.92 -0.02", "Se -1.64 -1.86 -1.73", "Se 1.64 -1.86 -1.73", "Se 0.00 0.90 -1.77", "S -3.07 0.97 1.52", "S 3.07 0.97 1.52", "S -1.53 3.70 1.57", "S 1.53 3.70 1.57", "W -1.60 -3.68 0.02", "W 1.61 -3.68 0.02", "W -3.17 -0.90 0.02", "W 3.18 -0.90 0.02"], "next_states_found": [{"higher_by_eV": {"HSE06": 0.14}, "net_spin_μB": 2, "structure": "One Re lies 0.09 Å along the normal from a site of W, with 2 S at 2.38 Å, 3 Se at 2.46 and 2.48 (×2) Å and 6 W at 3.16 (×2) and 3.21 (×4) Å. A site of S is empty, and around it W–W is 3.17 Å, against 3.22 Å in the perfect sheet. The two sites are 2.41 Å apart."}]}], "run_times": ["r²SCAN+rVV10 single point in our DFT code (48 atoms): 16 s on 4 vCPUs (AMD EPYC).", "r²SCAN+rVV10 rough relaxations of the search, up to eight in turn, in our DFT code, 17 runs (47 atoms): 83 to 2,117 s each on 4 vCPUs (AMD EPYC 9755).", "relaxations with a learned potential, and not DFT (47 atoms): 5 s on one shared H100.", "r²SCAN+rVV10 single point in our DFT code, 5 runs (107 to 108 atoms): 33 to 134 s each on 16 vCPUs (AMD EPYC, AMD EPYC 9755).", "r²SCAN+rVV10 relaxation in our DFT code, 9 runs (107 atoms): 112 to 517 s each on 16 vCPUs (AMD EPYC 9755).", "HSE06 single point in our DFT code (108 atoms): 14 s on one H200.", "HSE06 relaxation in our DFT code, 5 runs (107 atoms): 13 to 38 s each on one H100.", "HSE06 search for a lower electronic state in our DFT code, 3 runs (107 atoms): 42 to 74 s each on one H100.", "r²SCAN+rVV10 search for a lower electronic state in our DFT code, 3 runs (107 atoms): 365 to 776 s each on 16 vCPUs (AMD EPYC 9755).", "screened hybrid single point in our DFT code (108 atoms): 34 s on one H200.", "screened hybrid single point with a search for a lower electronic state in our DFT code, 3 runs (107 atoms): 42 to 83 s each on one H100.", "rev-vdW-DF2 single point in our DFT code (108 atoms): 26 s on 16 vCPUs (AMD EPYC).", "rev-vdW-DF2 relaxation with a search for a lower electronic state in our DFT code, 3 runs (107 atoms): 91 to 282 s each on 16 vCPUs (AMD EPYC 9755).", "r²SCAN+rVV10 spin–orbit single point in our DFT code (108 atoms): 15 s on one H200.", "r²SCAN+rVV10 spin–orbit single point with a search for a lower electronic state in our DFT code, 3 runs (107 atoms): 19 to 32 s each on one H100."]}